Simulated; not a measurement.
{"formula": "FrPaBr6", "space_group": "R-3m", "property": "band gap", "method": {"name": "HSE06, without phonons or spin–orbit coupling, but for the values that name the coupling", "program": "dft", "known_error": "In our three tests on gaps that end in an empty f level, HSE06 without spin–orbit coupling lay 0 to 1.1 eV above the measured optical gap."}, "notes": ["The change that spin–orbit coupling makes to the gap is from HSE06 made self-consistent with it.", "Coordinates of k are in the reciprocal axes of the conventional cell.", "The remaining notes are on the crystal's structure and ground state.", "Nearly all the compounds of Fr from which the hull is built are copies of like elements' compounds, so a missing competing phase is likelier than usual.", "Few compounds of Pa have been made, so a missing competing phase is likelier than usual."], "values": {"band_gap_eV": 3.35, "gap_type": "direct", "valence_top_at": "zone-boundary point k = (0, 0, 1.5)", "conduction_bottom_at": "zone-boundary point k = (0, 0, 1.5)", "least_direct_gap_eV": 3.35, "band_gap_with_spin_orbit_eV": 3.09, "least_direct_gap_with_spin_orbit_eV": 3.09}, "structure": {"cell": {"a": 7.473, "c": 20.39}, "sites": [["Fr", "3a", 0, 0, 0], ["Pa", "3b", 0, 0, 0.5], ["Br", "18h", 0.1701, 0.8299, 0.4231]], "relaxed_in": "r²SCAN+rVV10", "starting_structure": "a guess, made by putting other elements into another crystal's structure, with its cell estimated from like compounds, by learned potentials and a fit to DFT's volumes"}, "ground_state": {"method": "r²SCAN+rVV10", "program": "dft", "energy_above_hull_meV_per_atom": 0, "band_gap_eV": 2.17, "band_gap_with_spin_orbit_eV": 1.96, "magnetic_order": "none"}, "run_times": {"this_property": ["HSE06 single point with band energies, 2 runs (8 atoms): 32 s (16 k-points, bands at 1 k-point) and 81 s (3×3×3 k-mesh, bands at 3 k-points) on 16 vCPUs (Intel Xeon).", "HSE06+SOC single point with band energies (8 atoms, 16 k-points, bands at 1 k-point): 2.5 min on 32 vCPUs (Intel Xeon).", "Together these used 1.8 vCPU-hours."]}}